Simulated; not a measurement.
{"formula": "V7Al45", "space_group": "C2/m", "property": "orbital make-up of the electronic states", "method": {"name": "r²SCAN, with Löwdin's projections of the states", "program": "our DFT code", "known_error": "In our tests on 61 crystals, our DFT code and VASP agreed within 0.05 eV on a centre and 1 point on a share nine times in ten, but another choice of orbitals often changes a share by 10 to 60% of itself, and typically moves a centre by 0.1 eV, or by 0.3 for an early metal's d and 0.7 for a metal's p."}, "notes": ["Our DFT code projects the states on free atoms' orbitals, made orthogonal by Löwdin's method, and our own script averages over energy, so counts and shares are approximate.", "A shell's centre is the mean energy of the middle 80% of its filled states, over all its element's atoms, and its marks are the means around their 10% and 90% points. Its count includes its share of the bonds, so a formally empty shell has one too.", "Energies are from the Fermi level, and states are counted down to −17 eV. A shell may have gaps between its marks, so its centre is a mean and needn't be a level. Weight in a distant band can pull a mark far out, and the centre too.", "Densities of states are of both spins, and are converged to about 5%, except beside narrow peaks and in dips. Those at the Fermi level are averaged over about 0.1 eV, so beside a steep edge they take in its tail.", "The rest of the states lies in shells that aren't named, such as most elements' outer s, or in no orbital, as between the atoms. Most metals' empty p shells aren't projected on, so their neighbours' counts and shares take in part of that weight."], "structure": {"cell": {"a": 20.714, "b": 7.551, "c": 11.014, "beta": 107.03}, "sites": [["V", "2a", 0, 0, 0], ["V", "4i", 0.2511, 0, 0.2402], ["V", "8j", 0.0856, 0.3307, 0.4185], ["Al", "2d", 0, 0.5, 0.5], ["Al", "4i", 0.0823, 0, 0.4417], ["Al", "4i", 0.0894, 0, 0.8474], ["Al", "4i", 0.1288, 0, 0.1135], ["Al", "4i", 0.2246, 0, 0.9934], ["Al", "4i", 0.2926, 0, 0.5099], ["Al", "4i", 0.375, 0, 0.3628], ["Al", "4i", 0.385, 0, 0.7731], ["Al", "4i", 0.4787, 0, 0.2434], ["Al", "8j", 0.0361, 0.1864, 0.2054], ["Al", "8j", 0.0452, 0.1944, 0.6229], ["Al", "8j", 0.0686, 0.3162, 0.9896], ["Al", "8j", 0.1645, 0.3064, 0.8548], ["Al", "8j", 0.1801, 0.1853, 0.3507], ["Al", "8j", 0.1899, 0.1867, 0.6195], ["Al", "8j", 0.2056, 0.3135, 0.1321]], "relaxed_in": "r²SCAN", "starting_structure": "a calculated one from the Materials Project"}, "values": {"filled_shells": {"V 3d": {"electrons_per_atom": 4.3, "centre_eV": -1.67, "lower_mark_eV": -4.2, "upper_mark_eV": -0.3}, "Al 3p": {"electrons_per_atom": 2.1, "centre_eV": -4.07, "lower_mark_eV": -8.4, "upper_mark_eV": -0.9}}, "states_at_the_fermi_level_per_eV_per_atom": 0.38, "mean_states_per_eV_per_atom_in_ranges_from_the_fermi_level": {"−1.5 to 0 eV": 0.45, "−0.3 to 0 eV": 0.43, "0 to 0.3 eV": 0.35, "0 to 1.5 eV": 0.43}, "shares_at_the_fermi_level_percent": {"Al 3p": 45, "V 3d": 39, "the rest": 16}, "states_at_the_fermi_level_per_eV_per_atom_of_its_element": {"V 3d": 1.1, "Al 3p": 0.2}}, "ground_state": {"method": "r²SCAN", "program": "our DFT code", "energy_above_hull_meV_per_atom": 17, "magnetic_order": "none"}, "notes_on_the_results": {"notes": ["Within 1.5 eV of the Fermi level the density of states, per eV and atom and averaged over about 0.1 eV, is highest (0.61) at the upper end of that range. Within 1.5 eV of the Fermi level it is lowest (0.26) at +0.45 eV."]}, "run_times": {"this_property": ["Our DFT code, r²SCAN single point with density of states (52 atoms, 100 k-points, 700-point k-mesh for the density of states): 8.1 min on 16 vCPUs (AMD EPYC)."]}}